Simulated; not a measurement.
{"formula": "PdCrSnO6", "space_group": "P4_2nm", "property": "piezoelectric response", "method": {"name": "r²SCAN, from the Berry phases and stresses of strained cells, the Born charges and the vibrations at Γ, at 0 K, with those charges from Berry phases, and with the electronic permittivity in PBEsol+U (U = 2.8 eV on Cr), in its magnetic order", "program": "dft", "known_error": "In our tests of r²SCAN on three crystals like wurtzite, d₃₃ was 2 to 20% from the measured one, and a soft crystal's coefficients, or those whose electrons' and atoms' parts largely cancel, can be much further off; none of those tests was on a magnet."}, "notes": ["The coefficients are the independent ones of one domain, in Voigt's notation, with x along a and y in the plane of a and b. e is for a held strain, and d for a free crystal. Both change sign in the inverted crystal.", "The values leave out spin–orbit coupling.", "The remaining notes are on the crystal's structure and ground state.", "r²SCAN can choose the wrong magnetic order, or give one to a crystal that really has none."], "caution": "Some of these results are doubtful; see the notes after them.", "structure": {"cell": {"a": 4.562, "c": 9.26}, "sites": [["Pd", "2a", 0, 0, 0], ["Cr", "2a", 0, 0, 0.3348], ["Sn", "2a", 0, 0, 0.6662], ["O", "4c", 0.185, 0.185, 0.1728], ["O", "4c", 0.1931, 0.1931, 0.4927], ["O", "4c", 0.2049, 0.2049, 0.8359]], "relaxed_in": "r²SCAN", "starting_structure": "a calculated one from the Alexandria database"}, "values": {"largest_longitudinal_e_C_per_m2": 0.45, "largest_longitudinal_d_pC_per_N": 2.4, "largest_shear_d_pC_per_N": 6.2, "size_of_hydrostatic_d_pC_per_N": 0.2, "largest_longitudinal_g_mV_m_per_N": 10.9, "largest_thickness_coupling_k2_percent": 0.3, "largest_shear_thickness_coupling_k2_percent": 1.4, "largest_clamped_film_e31f_C_per_m2": 0.73, "largest_harvesting_figure_GPa": 2.4, "e_C_per_m2": {"e15": -0.56, "e31": -0.1, "e33": 0.11}, "d_pC_per_N": {"d15": -6.2, "d31": -0.4, "d33": 0.5}, "elastic_constants_GPa": {"C11": 274, "C12": 212, "C13": 165, "C33": 461, "C44": 89.5, "C66": 213}}, "ground_state": {"method": "r²SCAN", "program": "dft", "energy_above_hull_meV_per_atom": 69, "magnetic_order": "antiferromagnetic"}, "notes_on_the_results": {"notes": ["Perturbation theory here doesn't take r²SCAN with spin, so the electronic permittivity, on which k² and g rest in part, is PBEsol+U's. HSE06 gave no electronic permittivity. The response to a field didn't converge with the k-points of our usual mesh, and no finer one was run. So PBEsol stood in for HSE06, with a U of 2.8 eV on Cr. In our tests PBEsol+U's value was 8 to 34% above HSE06's in seven magnets, and 81% in one with a narrow gap, so it doesn't compare well with another crystal's in HSE06.", "The longitudinal e is largest in size along any direction 56° from c, at −0.45 C/m². Of that, −0.26 comes from the electrons with the atoms held, and −0.19 from the atoms' shifts, which follow the vibration at 195 cm⁻¹ (46% O, 42% Sn and 10% Pd, by kinetic energy).", "A plate's most nearly longitudinal thickness vibration has a coupling k² of up to 0.3%, with the plate's normal along (x, y, z) = (0.87, 0.00, 0.49). Along it, the static permittivity with the cell held is 25.5, and the stiffness against stretching is 311 GPa. A shear thickness vibration's k² is up to 1.4%, with the normal along any direction normal to c. Its motion is along (x, y, z) = (0.00, 0.00, 1.00) if the normal lies along x, with an e of 0.56 C/m² in size and a stiffness at zero field of 89.5 GPa. The static permittivity along that normal is 26.9.", "In a film that its substrate holds in the plane, the transverse coefficient e₃₁,f, which is the charge on its faces for a stretch in the plane, is up to 0.73 C/m² in size, with the film's normal along any direction 61° from c. With that normal, e₃₁,f is +0.73 C/m² for a stretch along (x, y, z) = (−0.49, 0.00, 0.87) if the normal lies between x and z, against +0.16 for one across that. Of the +0.73, +0.44 comes from the electrons with the atoms held, and +0.29 from the atoms' shifts, to which the vibration at 195 cm⁻¹ (46% O, 42% Sn and 10% Pd, by kinetic energy) gives +0.31. The harvesting figure e₃₁,f²/ε is up to 2.4 GPa, with the normal along any direction 60° from c, where the film's relative permittivity is 25.6.", "In size, the largest longitudinal d is 2.4 pC/N, along any direction 56° from c. The largest voltage coefficient g of a plate with electrodes on its faces, which is d over the free crystal's permittivity, both along its normal, is 10.9 mV m/N, along any direction 54° from c. The largest shear coefficient of any cut is 6.2 pC/N in size, with the field along any direction normal to c, and the shear in a plane that contains the field. The hydrostatic coefficient, which is the polarisation that an equal pressure on all sides gives, is 0.2 pC/N in size. For a field along the polar axis, in whichever sense gives the larger result, the least of the three principal strain coefficients is −0.4 pC/N. That is no further from zero than its error of 0.8 pC/N, so its sign isn't settled.", "For comparison, the crystal was relaxed again and calculated wholly in PBEsol, with a U of 2.8 eV on Cr. Its volume there is 0.1% smaller. Its gap on the k-mesh is then 0.42 eV. That gives a largest longitudinal e of 0.37 C/m² and d of 2.4 pC/N. That relaxation, and any run in PBEsol with phonons or Berry phases, count in this record's times, but not in its values.", "The remaining notes are on the crystal's structure and ground state.", "Without a U, the gap in r²SCAN of a compound with moments on an open d shell can be several times too narrow."]}, "run_times": {"this_property": ["r²SCAN finite-difference Γ-point phonons with their ground state (36 atoms, 100 k-points, spin-polarised): 19 min on 16 vCPUs (AMD EPYC).", "r²SCAN single point with Berry-phase polarisation, 27 runs (36 atoms, spin-polarised): from 34 s to 3.3 min (both of those: 6×6×6 k-mesh) on 16 vCPUs (AMD EPYC), summing to 58 min.", "HSE06 single point (36 atoms, 32 k-points, spin-polarised): 93 s on 16 vCPUs (AMD EPYC).", "HSE06 DFPT permittivity and Born charges with their ground state (36 atoms, 32 k-points, spin-polarised): 70 min on 32 vCPUs (AMD EPYC).", "PBEsol+U single point, 5 runs (36 atoms, 32 k-points, spin-polarised): 24 to 46 s each on 4 vCPUs (AMD EPYC), summing to 3.0 min.", "PBEsol+U single point, 3 runs (36 atoms, spin-polarised): from 17 s to 22 s (both of those: 100 k-points) on 16 vCPUs (AMD EPYC), summing to 59 s.", "PBEsol+U search for the lowest filling of the orbitals (36 atoms, 9 k-points, spin-polarised, light settings): 97 s on 4 vCPUs (AMD EPYC).", "PBEsol+U single point with band energies, 4 runs (36 atoms, 100 k-points, spin-polarised): from 36 s (bands at 20 k-points) to 49 s (bands at 39 k-points) on 16 vCPUs (AMD EPYC), summing to 2.8 min.", "PBEsol+U DFPT permittivity and Born charges with their ground state (36 atoms, 100 k-points, further k-points of its own for the field's response, spin-polarised): 2.3 min on 16 vCPUs (AMD EPYC).", "PBEsol+U relaxation (36 atoms, 75 k-points, spin-polarised, 6 steps): 31 s on 16 vCPUs (AMD EPYC).", "PBEsol+U DFPT Γ-point phonons, permittivity and Born charges with their ground state (36 atoms, 100 k-points, further k-points of its own for the field's response, spin-polarised): 10 min on 16 vCPUs (AMD EPYC).", "PBEsol+U single point with Berry-phase polarisation, 5 runs (36 atoms, 7×7×7 k-mesh, spin-polarised): 50 s to 2.2 min each on 16 vCPUs (AMD EPYC), summing to 7.3 min.", "Together these used 65 vCPU-hours."]}}